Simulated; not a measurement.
{"formula": "ScHfN2", "space_group": "P4/mmm", "property": "Bader charges", "method": {"name": "r²SCAN, with Bader's analysis of the density", "program": "our DFT code", "known_error": "In our tests on over 100 crystals, our DFT code's and VASP's mean charges of an element differed by 0.01 e in the median, and by about 0.3 e at most, in perchlorates, where our DFT code's match a calculation with all the electrons."}, "notes": ["A Bader charge is not an oxidation state: in a salt it's usually smaller, and in an alloy it also counts how the atoms share the space.", "Our own script averages the atoms' charges, and gives any maximum of the density on a bond between two like atoms of a non-metal or metalloid to those atoms.", "Electrons between the atoms, as in an electride, count as an atom's unless the density has a maximum there.", "The values leave out spin–orbit coupling."], "values": {"mean_charges_e": {"Sc": 1.79, "Hf": 2.14, "N": -1.96}, "mean_basin_volumes_Å3": {"Sc": 8.7, "Hf": 11.0, "N": 13.0}}, "structure": {"cell": {"a": 3.187, "c": 4.494}, "sites": [["Sc", "1a", 0, 0, 0], ["Hf", "1d", 0.5, 0.5, 0.5], ["N", "1b", 0, 0, 0.5], ["N", "1c", 0.5, 0.5, 0]], "relaxed_in": "r²SCAN", "starting_structure": "a calculated one from the Open Quantum Materials Database"}, "ground_state": {"method": "r²SCAN", "program": "our DFT code", "energy_above_hull_meV_per_atom": 0, "magnetic_order": "none"}, "run_times": {"this_property": ["Our DFT code, r²SCAN single point with Bader charges (4 atoms, 4,500 k-points): 14 s on 4 vCPUs (AMD EPYC)."]}}